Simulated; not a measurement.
{"formula": "MnBr2", "space_group": "P-3m1", "property": "effective masses", "method": {"name": "r²SCAN+U+rVV10 without spin–orbit coupling or phonons, as the bare bands' conductivity masses, averaged over each edge's carriers at 300 K", "program": "The DFT code and BoltzTraP2 26.3.1", "known_error": "We have no test on magnets, whose masses depend strongly on the functional and the U."}, "notes": ["A carrier's mass is the harmonic mean over directions.", "The distance to the next band is the least at one k-point, among the states within 0.1 eV of the edge.", "Spin–orbit coupling splits a degenerate valence top, and can make the holes' density-of-states mass lighter.", "The moments are held in their order, which a real crystal may have lost at 300 K. Another order, even of nearly the same energy, can halve or double a heavy mass.", "Values are capped at 50 mₑ. A heavier mass is only rough, and the interpolation's noise can make it far too light.", "These masses can depend strongly on the U, and with the same U two codes differed by a quarter in one of our tests. Real carriers in such a crystal may hop as small polarons, which are left out.", "The remaining notes are on the crystal's structure and ground state.", "In our tests on five chlorides and bromides, the gap in r²SCAN with a U was up to 1.5 eV too narrow.", "r²SCAN+U+rVV10 can choose the wrong magnetic order, or give one to a crystal that really has none."], "values": {"electron_mass_mₑ": 1.6, "electron_masses_by_direction_mₑ": {"in the ab plane": 1.0, "along c": "over 50"}, "electron_density_of_states_mass_mₑ": 5.8, "effective_density_of_conduction_states_at_300_K_per_cm3": 3.5e+20, "distance_to_the_next_conduction_band_of_its_spin_eV": 0.82, "hole_mass_mₑ": 2.4, "hole_masses_by_direction_mₑ": {"in the ab plane": 1.6, "along c": "over 50"}, "hole_density_of_states_mass_mₑ": 5.0, "effective_density_of_valence_states_at_300_K_per_cm3": 2.8e+20, "distance_to_the_next_valence_band_of_its_spin_eV": 0.0}, "structure": {"cell": {"a": 3.861, "c": 6.243}, "sites": [["Mn", "1a", 0, 0, 0], ["Br", "2d", "1/3", "2/3", 0.243]], "relaxed_in": "r²SCAN+U+rVV10 (U = 1.7 eV on Mn)", "starting_structure": "a calculated one from the Materials Project"}, "ground_state": {"method": "r²SCAN+U+rVV10", "program": "dft", "energy_above_hull_meV_per_atom": 0, "magnetic_order": "antiferromagnetic"}, "notes_on_the_results": {"notes": ["Electrons: 1.04 mₑ in the ab plane and 3000 along c, with a harmonic mean of 1.56. Their density-of-states mass, with all bands and valleys, is 5.77 mₑ. At the edge's own wavevector, the next band of its spin lies 0.97 eV higher. Among the states within 0.1 eV of the edge, that vertical distance falls to about 0.82 eV.", "Holes: 1.60 mₑ in the ab plane and 800 along c, with a harmonic mean of 2.40. Their density-of-states mass, with all bands and valleys, is 4.97 mₑ. Two bands of one spin meet at the edge.", "The magnetic cell is twice as large as the crystal's primitive cell. That folds the bands, so the next band can be the same one, brought from another wavevector."]}, "run_times": {"this_property": ["r²SCAN+U+rVV10 single point with band energies, 5 runs (6 atoms, 288 k-points, spin-polarised): from 5 s (bands at 54 k-points) to 15 s (bands at 320 k-points) on 16 vCPUs (AMD EPYC), summing to 54 s.", "BoltzTraP2, band interpolation and Boltzmann transport (6 atoms, 8 bands, 452 irreducible k-points): 11 s on 4 vCPUs (Intel Xeon).", "Together these used 15 vCPU-minutes."]}}